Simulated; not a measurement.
{"series": "on several surfaces: first AlMe₃ monomer dissociates at its bond to Me; then the fragment gives Me to the face; and in this step the fragment gives Me to the face", "what_changes": "the surface", "about": "These values are gathered from the members' own records, and the series may have further members that aren't given here. A pair of members is compared in the methods that have both. The methods disagree on it if two put it in opposite orders, each by more than any stated margin, and it's otherwise too close to tell if one is within that margin. Signs are counted likewise. A percentage is null where the mean size is within the margin. Agreement between methods doesn't show that they're right.", "quantities": [{"quantity": "the barrier from the lowest earlier minimum on the surface to the saddle, in eV", "methods_and_checks": [{"for": ["bare Co(0001)"], "about": "Plane-wave PAW DFT on slabs in the DFT code, with no zero-point terms. A learned potential proposed the structures, r²SCAN+rVV10 converged them, and any other method is a single point on those. This sort of step hasn't been checked against measurements. Where 17 of our saddles' energies from the gas were set against experiments, mostly for small molecules on silicon and metals, r²SCAN+rVV10 was off by 0.38 eV on average (70% of their mean size), and too low in 16. On the same structures the error was 0.30 eV (55%) in rev-vdW-DF2, 0.28 eV (51%) in RPBE. The methods' agreement is therefore also counted without them."}, {"for": ["bare Cu(111)", "bare Mo(110)", "bare W(110)"], "about": "Plane-wave PAW DFT on slabs in the DFT code, with no zero-point terms. A learned potential proposed the structures, r²SCAN+rVV10 converged them, and any other method is a single point on those. This sort of step hasn't been checked against measurements. Where 17 of our saddles' energies from the gas were set against experiments, mostly for small molecules on silicon and metals, r²SCAN+rVV10 was off by 0.38 eV on average (70% of their mean size), and too low in 16. On the same structures the error was 0.30 eV (55%) in rev-vdW-DF2, 0.28 eV (51%) in RPBE. RPBE has no dispersion term, so can put a state that dispersion binds, as it does a large adsorbed molecule, far too high. The methods' agreement is therefore also counted without it."}], "members": [{"member": "bare Co(0001)", "r²SCAN+rVV10": 1.3, "rev-vdW-DF2": 1.24, "RPBE": 1.66}, {"member": "bare Cu(111)", "r²SCAN+rVV10": 1.61, "rev-vdW-DF2": 1.49, "RPBE": 1.88}, {"member": "bare Mo(110)", "r²SCAN+rVV10": 0.75, "rev-vdW-DF2": 0.73, "RPBE": 1.06}, {"member": "bare W(110)", "r²SCAN+rVV10": 0.72, "rev-vdW-DF2": 0.72, "RPBE": 1.07}], "agreement": {"margin": 0.03, "rev-vdW-DF2 against r²SCAN+rVV10": {"on_each_member's_sign": {"agree": 4, "disagree": 0}, "on_each_pair's_order": {"agree": 5, "disagree": 0, "too_close_to_tell": 1}, "mean_difference": -0.05, "mean_absolute_difference_as_percent_of_the_mean_size": 4.6, "mean_absolute_difference_in_changes_between_members_as_percent_of_their_mean_size": 12.4}, "RPBE against r²SCAN+rVV10": {"on_each_member's_sign": {"agree": 4, "disagree": 0}, "on_each_pair's_order": {"agree": 5, "disagree": 0, "too_close_to_tell": 1}, "mean_difference": 0.322, "mean_absolute_difference_as_percent_of_the_mean_size": 29.5, "mean_absolute_difference_in_changes_between_members_as_percent_of_their_mean_size": 9.6}}}, {"quantity": "the largest rise on the whole way from the reactants to the products, any desorption included, in eV", "methods_and_checks": [{"for": ["bare Co(0001)"], "about": "Plane-wave PAW DFT on slabs in the DFT code, with no zero-point terms. A learned potential proposed the structures, r²SCAN+rVV10 converged them, and any other method is a single point on those. This sort of step hasn't been checked against measurements. Where 17 of our saddles' energies from the gas were set against experiments, mostly for small molecules on silicon and metals, r²SCAN+rVV10 was off by 0.38 eV on average (70% of their mean size), and too low in 16. On the same structures the error was 0.30 eV (55%) in rev-vdW-DF2, 0.28 eV (51%) in RPBE. The methods' agreement is therefore also counted without them."}, {"for": ["bare Cu(111)", "bare Mo(110)", "bare W(110)"], "about": "Plane-wave PAW DFT on slabs in the DFT code, with no zero-point terms. A learned potential proposed the structures, r²SCAN+rVV10 converged them, and any other method is a single point on those. This sort of step hasn't been checked against measurements. Where 17 of our saddles' energies from the gas were set against experiments, mostly for small molecules on silicon and metals, r²SCAN+rVV10 was off by 0.38 eV on average (70% of their mean size), and too low in 16. On the same structures the error was 0.30 eV (55%) in rev-vdW-DF2, 0.28 eV (51%) in RPBE. RPBE has no dispersion term, so can put a state that dispersion binds, as it does a large adsorbed molecule, far too high. The methods' agreement is therefore also counted without it."}], "members": [{"member": "bare Co(0001)", "r²SCAN+rVV10": 1.3, "rev-vdW-DF2": 1.24, "RPBE": 1.66}, {"member": "bare Cu(111)", "r²SCAN+rVV10": 1.61, "rev-vdW-DF2": 1.49, "RPBE": 1.88}, {"member": "bare Mo(110)", "r²SCAN+rVV10": 0.75, "rev-vdW-DF2": 0.73, "RPBE": 1.06}, {"member": "bare W(110)", "r²SCAN+rVV10": 0.72, "rev-vdW-DF2": 0.72, "RPBE": 1.07}], "agreement": {"margin": 0.03, "rev-vdW-DF2 against r²SCAN+rVV10": {"on_each_member's_sign": {"agree": 4, "disagree": 0}, "on_each_pair's_order": {"agree": 5, "disagree": 0, "too_close_to_tell": 1}, "mean_difference": -0.05, "mean_absolute_difference_as_percent_of_the_mean_size": 4.6, "mean_absolute_difference_in_changes_between_members_as_percent_of_their_mean_size": 12.4}, "RPBE against r²SCAN+rVV10": {"on_each_member's_sign": {"agree": 4, "disagree": 0}, "on_each_pair's_order": {"agree": 5, "disagree": 0, "too_close_to_tell": 1}, "mean_difference": 0.322, "mean_absolute_difference_as_percent_of_the_mean_size": 29.5, "mean_absolute_difference_in_changes_between_members_as_percent_of_their_mean_size": 9.6}}}, {"quantity": "the reaction energy, in eV", "methods_and_checks": [{"for": ["bare Co(0001)"], "about": "Plane-wave PAW DFT on slabs in the DFT code, with no zero-point terms. A learned potential proposed the structures, r²SCAN+rVV10 converged them, and any other method is a single point on those. This sort of step hasn't been checked against measurements. Where 17 of our saddles' energies from the gas were set against experiments, mostly for small molecules on silicon and metals, r²SCAN+rVV10 was off by 0.38 eV on average (70% of their mean size), and too low in 16. On the same structures the error was 0.30 eV (55%) in rev-vdW-DF2, 0.28 eV (51%) in RPBE. The methods' agreement is therefore also counted without them."}, {"for": ["bare Cu(111)", "bare Mo(110)", "bare W(110)"], "about": "Plane-wave PAW DFT on slabs in the DFT code, with no zero-point terms. A learned potential proposed the structures, r²SCAN+rVV10 converged them, and any other method is a single point on those. This sort of step hasn't been checked against measurements. Where 17 of our saddles' energies from the gas were set against experiments, mostly for small molecules on silicon and metals, r²SCAN+rVV10 was off by 0.38 eV on average (70% of their mean size), and too low in 16. On the same structures the error was 0.30 eV (55%) in rev-vdW-DF2, 0.28 eV (51%) in RPBE. RPBE has no dispersion term, so can put a state that dispersion binds, as it does a large adsorbed molecule, far too high. The methods' agreement is therefore also counted without it."}], "members": [{"member": "bare Co(0001)", "r²SCAN+rVV10": 0.83, "rev-vdW-DF2": 0.74, "RPBE": 1.26}, {"member": "bare Cu(111)", "note": "Its value was withheld."}, {"member": "bare Mo(110)", "r²SCAN+rVV10": -0.11, "rev-vdW-DF2": -0.1, "RPBE": 0.31}, {"member": "bare W(110)", "r²SCAN+rVV10": 0.02, "rev-vdW-DF2": 0.07, "RPBE": 0.55}], "agreement": {"margin": 0.03, "rev-vdW-DF2 against r²SCAN+rVV10": {"on_each_member's_sign": {"agree": 2, "disagree": 0, "too_close_to_tell": 1}, "on_each_pair's_order": {"agree": 3, "disagree": 0}, "mean_difference": -0.01, "mean_absolute_difference_as_percent_of_the_mean_size": 15.6, "mean_absolute_difference_in_changes_between_members_as_percent_of_their_mean_size": 14.9}, "RPBE against r²SCAN+rVV10": {"on_each_member's_sign": {"agree": 1, "disagree": 1, "too_close_to_tell": 1}, "on_each_pair's_order": {"agree": 3, "disagree": 0}, "mean_difference": 0.46, "mean_absolute_difference_as_percent_of_the_mean_size": 143.8, "mean_absolute_difference_in_changes_between_members_as_percent_of_their_mean_size": 11.7}}}]}